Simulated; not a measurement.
{"subject": "A step of wet etching: the Ge–Si bond of GeH₂(SiH₃)–SiH₃, attacked in water by HO₂⁻, as an oxidant, with 4 further water molecules", "context": "The cluster is a free molecule that stands for one site of SiGe, with no lattice to hold it. The etchant is met in the SC-1 clean. Clusters and etchants are crossed systematically, so this needn't be a workable etch, and one step's rate isn't a film's etch rate.", "cluster_smiles": "[SiH3][GeH2:1][SiH3:2]", "etchant_smiles": "[O-:3][OH:4]", "numbered_atoms": "1 is the centre, 2 leaves it, and 3 or an atom like it attacks, and parts from 4. Protons on N, O, S and halogens are free to move, so the names are of the starting forms.", "total_charge": -1, "method": {"search": "A learned potential (OrbMol-v2), with a correction for the solvent that we fitted to DFT, searched at random for the complexes, intermediates and saddles, with protons passing directly or by way of the other molecules. It kept only paths on which the named etchant breaks the named bond, though a water may bind the centre too, and which leave the cluster's other bonds whole. So an attack by another of the molecules, on another bond or on a capping group may be faster. Most of that search ran on a quicker network that we taught to copy the potential, which then refined the lowest. All structures are closed shells, so no path by way of radicals, or of the solid's own electrons and holes, was searched.", "structures_and_vibrations": "B3LYP-D4 in PySCF, in a C-PCM continuum of water with SMD's radii (but at least 2 Å for metals), then converged the lowest candidates, followed each saddle downhill to both its ends by relaxations in short steps, and gave the vibrations, by differences of its forces. Its basis is def2-SVP on H to F, and def2-TZVP on heavier atoms without the main groups' f functions, with diffuse functions on N, chalcogens and halogens. Every structure, vibration and energy here is from DFT or beyond. ", "energies": "Final energies are single points by PySCF, in the def2-TZVPD basis with density fitting, in SMD's continuum of water at 25 °C, with SMD18's radii for Br and I and at least 2 Å for each metal. Elements past Kr have def2's scalar-relativistic core potentials, and there is no other relativity, no spin–orbit coupling and no counterpoise correction. The second continuum is C-PCM, with 1.2 times the van der Waals radii (1.32 Å for H, and at least 2.4 Å for metals) and no surface tensions. The values in a vacuum are on the same structures. There most ions with two or more negative charges don't bind their last electrons, which only the basis holds in. CCSD(T) is a composite estimate of its basis limit in a vacuum, with ωB97M-V's solvation energy added: Hartree–Fock in quadruple zeta, MP2's correlation extrapolated from triple and quadruple zeta (both by PySCF), and Psi4's DLPNO-CCSD(T) less its local MP2 in triple zeta, with its normal cut-offs, but for a tight one on pairs and looser ones on triples. The bases are jun-cc-pV(n+d)Z for H, B to F and Al to Cl, cc-pwCVnZ for the d block, and aug-cc-pwCVnZ less its highest diffuse shell for the heavier p block, with core potentials from Cu on. The d block's outer cores and the heavier p block's d shells are correlated, and other cores are frozen. On 14 small reactions of ours, the local approximation was 0.014 eV (0.6% of their mean size) from canonical CCSD(T) on average, and at most 0.04 eV (3%), and bound every complex a little too weakly.", "charges_and_bond_orders": "Charges, Wiberg's bond orders (both in intrinsic atomic orbitals) and frontier levels are ωB97M-V's in SMD. Atoms are numbered by their lines in that point's own structure, and angles are in degrees.", "free_energies": "A free energy adds to each method's energy the zero-point and thermal terms of a rigid rotor and harmonic oscillator, with Grimme's free-rotor entropy for soft modes, at 1 mol/L. Each state is the lowest arrangement that was found for it, with no symmetry number or entropy of conformers, so values are for one bond. Changes of conformer and of hydrogen bonds, the moves of protons away from an intermediate's centre or within the reactants' and products' complexes, and a metal's uptake of water are all taken to be fast.", "barriers_and_rates": "The barrier is the largest rise in free energy along the path, from the separate reactants, their complex, or any intermediate that is reached before that rise's top. B3LYP-D4, with estimated thermal terms, judges which minima off the path are so reached. But where such a minimum seemed deep enough to raise the barrier, and its way in lay within about 30 kJ/mol of that top, ωB97M-V at 25 °C settles it for all methods. Every method's barrier is along the path that is lowest by ωB97M-V, which needn't be its own lowest. Rates are Eyring's, with no tunnelling or recrossing. The continuum is that of pure water at 25 °C at every temperature, which is a rough stand-in for a hot or concentrated bath, and its own entropy is counted in the energy. Bringing molecules together costs a gas's entropy here, so a barrier from the separate reactants probably grows too fast with temperature, by roughly 15 kJ/mol in 100 K, and these rates give no reliable activation energy."}, "known_errors": "These calculations missed their check against measurements, in every method. On 31 measured rates of molecules in water, ωB97M-V's barriers are 13 kJ/mol (17%) off on average, which is over a hundredfold in rate. It orders 49 of 53 clearly different pairs of molecules' rates rightly, but its differences are about as far off as the measured ones are large. Against 19 etch rates of Si, Ge and their compounds, each taken as one site's barrier, it's 27 kJ/mol (30%) off, and orders only 16 of 21 clear pairs rightly, so it doesn't predict selectivities. Its 22 activation energies are 30 kJ/mol (51%) too low on average. No molecule tested an oxidation, fluoride's attack on Si, or any bond of Si or Ge but Si–O, and nothing tested HfO₂, ZrO₂, a low-k film or any III–V compound but AlN. For bonds of Ge, ωB97M-V rightly makes SiGe slower than Si in TMAH, but with a barrier 40 kJ/mol (46%) too high. That of Ge in H₂O₂ is 57 (83%) too high, which wrongly makes it slower than Si there, though it really etches far faster. In our oxidations by peroxides, ωB97M-V is on average 14 kJ/mol (about 12% of the barrier) above CCSD(T) at 100 highest saddles whose O–O is over 1.7 Å, by up to 49, but on average level with it at 292 shorter ones. So a barrier with a long O–O is probably too high, and its choice between two mechanisms with unlike O–O lengths is unreliable. The products' complex is the lowest oxidised form that was found, which may lie further steps beyond the last saddle. In our own tests, three new searches in place of the one, with an earlier and less thorough way of following them up, moved 102 barriers by 4 kJ/mol (6%) on average, 13 of them by over 10, and by at most 26. Converging and vibrating the structures again in a triple-zeta basis on every atom moved 21 smaller cases' barriers by 1.2 kJ/mol (1.4%) on average, and by at most 4. The forces leave out the grid's response. Adding it, on a finer grid, moved 34 structures' free energies by 0.3 kJ/mol on average (0.4% of a typical barrier), and by at most 3.", "separate_reactants": {"about": "The zero of every level is the cluster alone at 1 mol/L, and the etchant together with its waters at 1 mol/L, each in the continuum. The etchant's waters are arranged as in a further search, for forms with fewer hydrogen bonds, whose softer vibrations lower the free energy. ", "cluster": {"centre": "Ge2", "centre's_charge": 0.05, "centre's_neighbours": [{"atoms": "Ge2–Si3", "group": "SiH₃, which leaves", "length_ang": 2.391, "bond_order": 1.0, "charge": 0.44}, {"atoms": "Ge2–Si1", "group": "SiH₃", "length_ang": 2.391, "bond_order": 1.0, "charge": 0.44, "angle_from_the_leaving_atom": 111}, {"atoms": "Ge2–H7", "group": "H", "length_ang": 1.545, "bond_order": 0.97, "charge": -0.07, "angle_from_the_leaving_atom": 109}, {"atoms": "Ge2–H8", "group": "H", "length_ang": 1.545, "bond_order": 0.97, "charge": -0.07, "angle_from_the_leaving_atom": 109}], "highest_filled_eV": -9.633, "lowest_empty_eV": 1.108}, "etchant_with_its_waters": {"molecules": "HO₂⁻ + 4 H₂O", "highest_filled_eV": -9.033, "imaginary_modes_counted_as_real_per_cm": ["29i"]}}, "mechanism": "oxidation in several steps", "lowest_path_found": [{"point": "the reactants' complex", "molecules": "GeSi₂H₈ + HO₂⁻ + 4 H₂O", "free_energy_at_25_C_kJ_per_mol": {"ωB97M-V": 38.2, "PBE0-D3(BJ)": 37.2, "r²SCAN-D4": 36.7, "LC-ωPBE-D3(BJ)": 40.2, "ωB97M-V in C-PCM": 40.0}, "energy_without_thermal_terms_by_ωB97M-V_kJ_per_mol": -24.6, "centre": "Ge2", "centre's_charge": 0.05, "centre's_neighbours": [{"atoms": "Ge2–Si3", "group": "SiH₃, which leaves", "length_ang": 2.39, "bond_order": 1.0, "charge": 0.44}, {"atoms": "Ge2–Si1", "group": "SiH₃", "length_ang": 2.39, "bond_order": 1.0, "charge": 0.44, "angle_from_the_leaving_atom": 117}, {"atoms": "Ge2–H13", "group": "H", "length_ang": 1.548, "bond_order": 0.96, "charge": -0.08, "angle_from_the_leaving_atom": 109}, {"atoms": "Ge2–H14", "group": "H", "length_ang": 1.549, "bond_order": 0.97, "charge": -0.07, "angle_from_the_leaving_atom": 108}]}, {"point": "saddle 1", "what": "Between the two ends of its descents, Si3–O4 forms.", "unstable_mode_per_cm": "60i", "that_mode_mostly_changes": ["Si3–O4"], "free_energy_at_25_C_kJ_per_mol": {"ωB97M-V": 49.9, "PBE0-D3(BJ)": 50.1, "r²SCAN-D4": 46.8, "LC-ωPBE-D3(BJ)": 54.1, "ωB97M-V in C-PCM": 46.3}, "energy_without_thermal_terms_by_ωB97M-V_kJ_per_mol": -21.4, "centre": "Ge2", "centre's_charge": 0.04, "centre's_neighbours": [{"atoms": "Ge2–Si3", "group": "SiH₃, which leaves", "length_ang": 2.385, "bond_order": 0.98, "charge": 0.48}, {"atoms": "Ge2–Si1", "group": "SiH₃", "length_ang": 2.396, "bond_order": 1.0, "charge": 0.42, "angle_from_the_leaving_atom": 110}, {"atoms": "Ge2–H13", "group": "H", "length_ang": 1.552, "bond_order": 0.96, "charge": -0.09, "angle_from_the_leaving_atom": 111}, {"atoms": "Ge2–H14", "group": "H", "length_ang": 1.544, "bond_order": 0.97, "charge": -0.08, "angle_from_the_leaving_atom": 112}], "other_changing_bonds": [{"atoms": "Si3–O4", "length_ang": 2.536, "bond_order": 0.11}]}, {"point": "intermediate 1", "what": "an intermediate with the bond whole", "molecules": "GeSi₂H₉O₂⁻ + 4 H₂O", "free_energy_at_25_C_kJ_per_mol": {"ωB97M-V": 39.7, "PBE0-D3(BJ)": 40.0, "r²SCAN-D4": 33.9, "LC-ωPBE-D3(BJ)": 50.0, "ωB97M-V in C-PCM": 26.4}, "energy_without_thermal_terms_by_ωB97M-V_kJ_per_mol": -37.3, "centre": "Ge2", "centre's_charge": -0.01, "centre's_neighbours": [{"atoms": "Ge2–Si3", "group": "SiH₃(O), which leaves", "length_ang": 2.42, "bond_order": 0.9, "charge": 0.58}, {"atoms": "Ge2–Si1", "group": "SiH₃", "length_ang": 2.394, "bond_order": 1.01, "charge": 0.42, "angle_from_the_leaving_atom": 109}, {"atoms": "Ge2–H13", "group": "H", "length_ang": 1.551, "bond_order": 0.95, "charge": -0.1, "angle_from_the_leaving_atom": 120}, {"atoms": "Ge2–H14", "group": "H", "length_ang": 1.554, "bond_order": 0.96, "charge": -0.09, "angle_from_the_leaving_atom": 109}]}, {"point": "saddle 2", "what": "Between the two ends of its descents, Ge2–Si3 breaks.", "unstable_mode_per_cm": "67i", "that_mode_mostly_changes": ["Ge2–Si3"], "free_energy_at_25_C_kJ_per_mol": {"ωB97M-V": 63.7, "PBE0-D3(BJ)": 65.6, "r²SCAN-D4": 59.3, "LC-ωPBE-D3(BJ)": 95.0, "ωB97M-V in C-PCM": 52.0}, "energy_without_thermal_terms_by_ωB97M-V_kJ_per_mol": -9.8, "centre": "Ge2", "centre's_charge": -0.35, "centre's_neighbours": [{"atoms": "Ge2–Si3", "group": "SiH₃(O), which leaves", "length_ang": 3.205, "bond_order": 0.19, "charge": 0.92}, {"atoms": "Ge2–Si1", "group": "SiH₃", "length_ang": 2.432, "bond_order": 1.04, "charge": 0.35, "angle_from_the_leaving_atom": 108}, {"atoms": "Ge2–H13", "group": "H", "length_ang": 1.602, "bond_order": 0.94, "charge": -0.14, "angle_from_the_leaving_atom": 129}, {"atoms": "Ge2–H14", "group": "H", "length_ang": 1.605, "bond_order": 0.92, "charge": -0.15, "angle_from_the_leaving_atom": 127}]}, {"point": "intermediate 2", "what": "an intermediate with the bond broken and nothing in its place", "molecules": "SiH₄O₂ + GeSiH₅⁻ + 4 H₂O", "free_energy_at_25_C_kJ_per_mol": {"ωB97M-V": 34.9, "PBE0-D3(BJ)": 40.3, "r²SCAN-D4": 37.1, "LC-ωPBE-D3(BJ)": 61.0, "ωB97M-V in C-PCM": 19.8}, "energy_without_thermal_terms_by_ωB97M-V_kJ_per_mol": -34.9, "centre": "Ge2", "centre's_charge": -0.46, "centre's_neighbours": [{"atoms": "Ge2–Si3", "group": "SiH₃(O), which leaves", "length_ang": 4.131, "bond_order": 0, "charge": 1.0}, {"atoms": "Ge2–Si1", "group": "SiH₃", "length_ang": 2.43, "bond_order": 1.04, "charge": 0.35, "angle_from_the_leaving_atom": 92}, {"atoms": "Ge2–H13", "group": "H", "length_ang": 1.596, "bond_order": 0.95, "charge": -0.14, "angle_from_the_leaving_atom": 164}, {"atoms": "Ge2–H14", "group": "H", "length_ang": 1.595, "bond_order": 0.95, "charge": -0.14, "angle_from_the_leaving_atom": 69}]}, {"point": "saddle 3", "what": "Between the two ends of its descents, Ge2–O4 forms, O4–O5 breaks and H26 moves from O9 to O5.", "unstable_mode_per_cm": "88i", "that_mode_mostly_changes": ["Ge2–O4"], "free_energy_at_25_C_kJ_per_mol": {"ωB97M-V": 63.9, "PBE0-D3(BJ)": 65.7, "r²SCAN-D4": 55.2, "LC-ωPBE-D3(BJ)": 92.9, "ωB97M-V in C-PCM": 49.1}, "energy_without_thermal_terms_by_ωB97M-V_kJ_per_mol": -6.2, "centre": "Ge2", "centre's_charge": -0.35, "centre's_neighbours": [{"atoms": "Ge2–Si3", "group": "SiH₃(O), which leaves", "length_ang": 3.033, "bond_order": 0.25, "charge": 0.89}, {"atoms": "Ge2–Si1", "group": "SiH₃", "length_ang": 2.423, "bond_order": 1.02, "charge": 0.34, "angle_from_the_leaving_atom": 101}, {"atoms": "Ge2–O4", "group": "O(O)(Si)", "length_ang": 3.053, "bond_order": 0.06, "charge": -0.56, "hydrogen_bonds_accepted": 0, "angle_from_the_leaving_atom": 33}, {"atoms": "Ge2–H13", "group": "H", "length_ang": 1.593, "bond_order": 0.95, "charge": -0.13, "angle_from_the_leaving_atom": 147}, {"atoms": "Ge2–H14", "group": "H", "length_ang": 1.589, "bond_order": 0.96, "charge": -0.13, "angle_from_the_leaving_atom": 106}], "other_changing_bonds": [{"atoms": "O4–O5", "length_ang": 1.494, "bond_order": 0.95}]}, {"point": "the products' complex", "molecules": "GeSiH₆O + SiH₃O⁻ + 4 H₂O", "free_energy_at_25_C_kJ_per_mol": {"ωB97M-V": -396.3, "PBE0-D3(BJ)": -382.9, "r²SCAN-D4": -392.9, "LC-ωPBE-D3(BJ)": -389.6, "ωB97M-V in C-PCM": -403.5}, "energy_without_thermal_terms_by_ωB97M-V_kJ_per_mol": -472.9, "centre": "Ge2", "centre's_charge": 0.65, "centre's_neighbours": [{"atoms": "Ge2–Si3", "group": "SiH₃(O), which leaves", "length_ang": 4.278, "bond_order": 0, "charge": 1.0}, {"atoms": "Ge2–Si1", "group": "SiH₃", "length_ang": 2.396, "bond_order": 0.97, "charge": 0.4}, {"atoms": "Ge2–O4", "group": "OH", "length_ang": 1.826, "bond_order": 0.74, "charge": -0.84, "hydrogen_bonds_accepted": 2}, {"atoms": "Ge2–H13", "group": "H", "length_ang": 1.545, "bond_order": 0.93, "charge": -0.1}, {"atoms": "Ge2–H14", "group": "H", "length_ang": 1.54, "bond_order": 0.95, "charge": -0.09}]}], "barrier": {"at_25_C_kJ_per_mol": {"ωB97M-V": 63.9, "PBE0-D3(BJ)": 65.7, "r²SCAN-D4": 59.3, "LC-ωPBE-D3(BJ)": 95.0, "ωB97M-V in C-PCM": 52.0}, "range_over_the_methods_kJ_per_mol": 43.0, "that_range_as_percent_of_ωB97M-V's_barrier": 67, "by_ωB97M-V_it_runs": "from the separate reactants to saddle 3", "its_parts_by_ωB97M-V_kJ_per_mol": {"energy_in_a_vacuum": -75.5, "the_continuum": 69.3, "zero_point_energy": 11.2, "thermal_enthalpy": -4.9, "minus_T_times_entropy": 63.8}, "the_same_rise_by_the_structures'_B3LYP-D4_kJ_per_mol": 78.1}, "rates": [{"celsius": 25, "barrier_by_ωB97M-V_kJ_per_mol": 63.9, "log10_of_the_rate_per_second_with_1_mol_per_L_of_etchant": {"ωB97M-V": 1.6, "PBE0-D3(BJ)": 1.3, "r²SCAN-D4": 2.4, "LC-ωPBE-D3(BJ)": -3.9, "ωB97M-V in C-PCM": 3.7}, "log10_of_the_dilute_rate_constant_from_the_separate_reactants_by_ωB97M-V_L_per_mol_s": 1.6}, {"celsius": 80, "barrier_by_ωB97M-V_kJ_per_mol": 75.5, "log10_of_the_rate_per_second_with_1_mol_per_L_of_etchant": {"ωB97M-V": 1.7, "PBE0-D3(BJ)": 1.4, "r²SCAN-D4": 2.4, "LC-ωPBE-D3(BJ)": -2.9, "ωB97M-V in C-PCM": 3.4}}], "another_path": {"mechanism": "oxidation in several steps", "points": ["the reactants' complex", "saddle 1", "intermediate 1", {"point": "saddle 4", "what": "Between the two ends of its descents, Ge2–O4 forms, Ge2–Si3 breaks, O4–O5 breaks and H21 moves from O7 to O5.", "unstable_mode_per_cm": "424i", "that_mode_mostly_changes": ["O4–O5", "Ge2–O4"], "free_energy_at_25_C_kJ_per_mol": {"ωB97M-V": 69.3, "PBE0-D3(BJ)": 60.2, "r²SCAN-D4": 33.2, "LC-ωPBE-D3(BJ)": 99.3, "ωB97M-V in C-PCM": 54.7}, "energy_without_thermal_terms_by_ωB97M-V_kJ_per_mol": 1.4, "centre": "Ge2", "centre's_charge": -0.11, "centre's_neighbours": [{"atoms": "Ge2–Si3", "group": "SiH₃(O), which leaves", "length_ang": 2.646, "bond_order": 0.51, "charge": 0.78}, {"atoms": "Ge2–Si1", "group": "SiH₃", "length_ang": 2.4, "bond_order": 1.01, "charge": 0.39, "angle_from_the_leaving_atom": 123}, {"atoms": "Ge2–O4", "group": "O(O)(Si)", "length_ang": 2.678, "bond_order": 0.15, "charge": -0.57, "hydrogen_bonds_accepted": 1, "angle_from_the_leaving_atom": 38}, {"atoms": "Ge2–H13", "group": "H", "length_ang": 1.573, "bond_order": 0.94, "charge": -0.12, "angle_from_the_leaving_atom": 103}, {"atoms": "Ge2–H14", "group": "H", "length_ang": 1.568, "bond_order": 0.95, "charge": -0.12, "angle_from_the_leaving_atom": 118}], "other_changing_bonds": [{"atoms": "O4–O5", "length_ang": 1.608, "bond_order": 0.83}]}, "the products' complex"], "barrier_at_25_C_kJ_per_mol": {"ωB97M-V": 69.3, "PBE0-D3(BJ)": 60.2, "r²SCAN-D4": 46.8, "LC-ωPBE-D3(BJ)": 99.3, "ωB97M-V in C-PCM": 54.7}}, "net_reaction": {"about": "That bond's reaction with the neutral reagent, between separate molecules in the continuum with no explicit water, each at 1 mol/L but for water, which is pure. The path's own products may differ from these, as by taking up water. Against eight measured equilibria, ωB97M-V's net reactions are 28 kJ/mol (109%) too favourable for the four in which HF replaces a borate's OH, and 6 (47%) off on average for the rest.", "smiles": "OO + [SiH3][GeH2][SiH3] >> O + [SiH3][O][GeH2][SiH3]", "free_energy_at_25_C_kJ_per_mol": {"ωB97M-V": -418.4, "PBE0-D3(BJ)": -397.1, "r²SCAN-D4": -407.7, "LC-ωPBE-D3(BJ)": -411.7, "CCSD(T)": -424.4, "ωB97M-V in C-PCM": -416.4}, "energy_without_thermal_terms_by_ωB97M-V_kJ_per_mol": -433.1}, "other_saddles_or_held_points": {"about": "These are the structures' own B3LYP-D4 energies, with no thermal terms, above the reactants' complex. None is on the paths above.", "list": [{"between": ["the products' complex", "an intermediate with the bond broken and nothing in its place"], "is_a_saddle": true, "energy_kJ_per_mol": 32.2, "changing_bonds_ang": ["Ge–O 2.84", "O–O 1.60"]}, {"between": ["the reactants' complex", "an intermediate with the bond whole"], "is_a_saddle": true, "energy_kJ_per_mol": 33.6, "changing_bonds_ang": ["Si–O 2.29", "O–H 1.08", "O–H 1.41"]}, {"between": ["an intermediate with the bond whole", "an intermediate with the bond broken and nothing in its place"], "is_a_saddle": true, "energy_kJ_per_mol": 43.3, "changing_bonds_ang": ["Ge–Si 2.59"]}]}, "starts_in_the_search": 8499, "series": ["Ge–SiH₃, with H or SiH₃ on the centre, in which what changes is the number of SiH₃ groups on the centre", "Ge(SiH₃)–SiH₃, with H or OH on the centre, in which what changes is the number of OH groups on the centre", "Ge(SiH₃)–SiH₃, with H or F on the centre, in which what changes is the number of F groups on the centre", "MH₂ with two M′H₃ groups, one of which leaves, in which what changes is the elements M and M′", "GeH₂(SiH₃)–SiH₃ with each etchant"], "structures_ang": {"the separate cluster": ["Si -1.481 -1.152 -0.720", "Ge -0.502 0.791 0.270", "Si 1.864 0.550 0.514", "H -1.223 -2.344 0.131", "H -2.951 -0.991 -0.875", "H -0.888 -1.396 -2.061", "H -0.806 2.025 -0.609", "H -1.141 1.042 1.655", "H 2.465 1.764 1.126", "H 2.170 -0.618 1.382", "H 2.494 0.328 -0.813"], "the reactants' complex": ["Si 2.153 1.613 1.421", "Ge 0.685 2.712 -0.111", "Si -1.543 1.862 -0.285", "O 1.542 -2.319 -0.261", "O 0.453 -1.386 -0.547", "O -0.512 -0.767 1.808", "O -1.565 -2.902 -1.242", "O 1.193 -0.171 -2.756", "O -2.862 -2.121 1.129", "H 3.420 2.388 1.510", "H 2.489 0.238 0.976", "H 1.554 1.553 2.779", "H 1.339 2.708 -1.514", "H 0.591 4.198 0.315", "H -1.572 0.488 -0.837", "H -2.317 2.747 -1.197", "H -2.208 1.873 1.042", "H -0.102 -0.989 0.909", "H 0.059 -1.198 2.459", "H 2.216 -1.744 0.140", "H -0.764 -2.324 -1.015", "H -1.921 -2.528 -2.061", "H 0.910 -0.611 -1.893", "H 1.378 0.749 -2.514", "H -2.530 -2.440 0.260", "H -2.086 -1.632 1.487"], "saddle 1": ["Si -2.235 -0.399 1.386", "Ge -0.371 -1.897 1.249", "Si 1.638 -0.763 1.852", "O 1.279 -0.163 -0.585", "O 1.997 1.067 -0.914", "O -1.816 2.335 -1.597", "O -0.753 -0.070 -2.163", "O 0.230 2.934 0.128", "O 2.714 -2.019 -1.736", "H -2.904 -0.522 2.710", "H -1.786 1.009 1.238", "H -3.252 -0.672 0.335", "H -0.654 -3.090 2.200", "H -0.306 -2.493 -0.174", "H 2.896 -1.247 1.236", "H 1.525 0.715 1.889", "H 1.822 -1.117 3.309", "H -2.656 2.220 -1.129", "H -0.556 2.762 -0.450", "H -1.293 -0.851 -1.977", "H 0.047 -0.136 -1.522", "H -1.510 1.411 -1.813", "H 1.413 1.761 -0.522", "H -0.021 2.575 0.993", "H 2.395 -2.054 -2.649", "H 2.156 -1.295 -1.296"], "intermediate 1": ["Si -2.299 -1.687 -2.519", "Ge -2.215 0.028 -0.852", "Si -1.735 -0.989 1.291", "O 0.898 -0.514 2.159", "O -0.009 -0.151 1.065", "O 1.489 -0.689 -1.079", "O 0.030 2.560 1.154", "O 3.723 0.722 -0.426", "O 2.577 1.660 1.910", "H -0.943 -2.253 -2.757", "H -3.177 -2.805 -2.075", "H -2.820 -1.209 -3.831", "H -1.283 1.141 -1.401", "H -3.635 0.658 -0.807", "H -1.886 -0.264 2.591", "H -1.049 -2.317 1.355", "H -3.171 -1.594 1.312", "H 0.891 -0.527 -0.295", "H -0.083 1.575 1.077", "H 1.616 -1.649 -1.107", "H 3.037 1.403 1.075", "H -0.108 2.895 0.256", "H 3.859 1.388 -1.116", "H 2.941 0.190 -0.728", "H 1.805 2.191 1.614", "H 1.548 0.236 2.131"], "saddle 2": ["Si -2.873 -1.531 0.810", "Ge -1.149 -2.043 -0.827", "Si 1.689 -1.987 0.661", "O 1.452 -0.571 -0.277", "O 2.566 0.397 -0.119", "O -1.057 2.065 0.878", "O -0.911 1.644 -1.817", "O 1.489 1.886 1.777", "O 1.788 1.762 -2.389", "H -2.931 -2.571 1.888", "H -4.298 -1.366 0.375", "H -2.581 -0.263 1.560", "H -1.927 -3.296 -1.453", "H -1.669 -1.004 -1.935", "H 3.003 -1.703 1.307", "H 1.874 -3.228 -0.122", "H 0.723 -2.167 1.768", "H 2.207 0.981 0.619", "H -1.014 1.914 -0.103", "H -1.582 1.320 1.215", "H 0.048 1.688 -2.054", "H -1.154 0.705 -1.922", "H 1.477 1.418 2.626", "H 0.537 1.945 1.496", "H 2.125 2.670 -2.375", "H 2.168 1.334 -1.584"], "intermediate 2": ["Si -1.937 -1.591 -2.726", "Ge -1.811 0.575 -1.631", "Si -1.267 -1.178 2.070", "O 1.155 -0.906 2.796", "O 0.367 -1.382 1.667", "O 1.342 -0.733 -0.899", "O -0.139 2.504 0.664", "O 3.575 0.697 -0.258", "O 2.022 1.393 1.927", "H -0.883 -1.744 -3.780", "H -1.681 -2.718 -1.775", "H -3.211 -1.971 -3.421", "H -2.398 1.397 -2.867", "H -3.204 0.423 -0.868", "H -1.559 -1.946 3.301", "H -1.967 -1.737 0.896", "H -1.567 0.255 2.273", "H 1.092 -1.028 0.002", "H -0.511 1.899 -0.029", "H 0.584 -0.165 -1.157", "H 2.657 1.212 1.193", "H 0.085 3.315 0.180", "H 3.713 1.426 -0.882", "H 2.791 0.200 -0.607", "H 1.249 1.819 1.479", "H 1.503 -0.014 2.451"], "saddle 3": ["Si -2.047 -3.646 0.642", "Ge -1.169 -1.778 -0.629", "Si 1.518 -1.346 0.711", "O 1.288 0.007 -0.325", "O 2.388 1.011 -0.205", "O -1.226 1.469 0.980", "O -1.199 2.915 -1.357", "O 1.231 2.276 1.836", "O 1.410 2.675 -2.188", "H -2.752 -3.180 1.878", "H -0.950 -4.534 1.142", "H -3.014 -4.579 -0.022", "H -2.563 -1.146 -1.071", "H -0.869 -2.557 -1.981", "H 0.707 -1.363 1.950", "H 2.917 -1.090 1.170", "H 1.574 -2.680 0.067", "H 2.057 1.543 0.580", "H -1.262 1.988 0.137", "H -1.052 0.556 0.679", "H -1.766 2.497 -2.023", "H -0.278 2.817 -1.706", "H 1.432 1.867 2.691", "H 0.305 1.988 1.618", "H 1.493 2.222 -3.041", "H 1.828 2.067 -1.533"], "the products' complex": ["Si -2.500 1.765 0.019", "Ge -1.680 0.472 1.862", "Si 1.793 1.858 -0.215", "O -0.457 -0.724 1.225", "O 1.208 0.373 -0.453", "O -1.472 -2.194 -0.922", "O 1.366 -2.704 1.879", "O -0.172 -0.329 -2.579", "O 2.775 -1.751 -0.366", "H -3.540 2.714 0.496", "H -3.096 0.866 -1.002", "H -1.394 2.536 -0.601", "H -0.980 1.329 2.940", "H -2.754 -0.417 2.516", "H 3.276 1.862 -0.012", "H 1.202 2.515 0.992", "H 1.523 2.774 -1.366", "H -1.095 -1.596 -1.605", "H -1.177 -1.768 -0.086", "H 0.204 -0.276 0.600", "H 0.639 -2.046 1.800", "H 1.933 -2.480 1.106", "H -0.745 0.409 -2.831", "H 0.359 0.005 -1.791", "H 2.198 -0.931 -0.438", "H 2.586 -2.261 -1.168"], "saddle 4": ["Si -1.746 -2.950 -1.474", "Ge -2.484 -1.217 0.013", "Si -1.112 -0.488 2.155", "O -0.033 -0.468 0.790", "O 1.498 -0.120 1.142", "O -0.196 0.991 -1.593", "O 3.180 0.066 -1.006", "O 2.005 2.608 -1.276", "O 1.436 2.618 1.418", "H -1.278 -4.141 -0.706", "H -0.583 -2.488 -2.285", "H -2.764 -3.454 -2.444", "H -3.831 -1.762 0.614", "H -2.990 -0.083 -0.945", "H -0.082 0.013 3.142", "H -2.199 0.515 2.417", "H -1.504 -1.783 2.797", "H 1.427 0.853 1.317", "H -0.183 0.488 -0.746", "H -1.125 1.234 -1.717", "H 2.565 -0.093 -0.244", "H 4.068 -0.069 -0.642", "H 2.610 1.834 -1.236", "H 1.143 2.178 -1.485", "H 1.637 2.748 0.457", "H 0.540 2.969 1.537"]}, "run_times": ["search by a learned potential (OrbMol-v2) plus a model of solvation (26 atoms): 904 s on 32 vCPUs (AMD EPYC).", "convergence of saddles, with the descents to their ends, by B3LYP-D4 in C-PCM water, in PySCF, 7 runs (26 atoms): 438 to 837 s each on 8 vCPUs (AMD EPYC, Intel Xeon).", "relaxation of the lowest candidates by B3LYP-D4 in C-PCM water, in PySCF, 4 runs (26 atoms): 299 to 454 s each on 8 vCPUs (AMD EPYC).", "vibrations by B3LYP-D4 in C-PCM water, in PySCF, 8 runs (26 atoms): 778 to 1,040 s each on 16 vCPUs (AMD EPYC, Intel Xeon).", "def2-TZVPD single points in PySCF, in four functionals in SMD water, and in ωB97M-V also in C-PCM and a vacuum, 16 runs (3 to 26 atoms): 18 to 1,043 s each on 4 vCPUs (AMD EPYC, Intel Xeon).", "search by a learned potential (OrbMol-v2) plus a model of solvation, 3 runs (11 to 15 atoms): 19 to 593 s each on 16 vCPUs (AMD EPYC).", "relaxation of the lowest candidates by B3LYP-D4 in C-PCM water, in PySCF, 5 runs (3 to 15 atoms): 17 to 159 s each on 4 vCPUs (AMD EPYC).", "vibrations by B3LYP-D4 in C-PCM water, in PySCF, 5 runs (3 to 15 atoms): 7 to 266 s each on 4 vCPUs (AMD EPYC).", "search by a learned potential (OrbMol-v2) plus a model of solvation, 2 runs (3 to 4 atoms): 10 to 60 s each on 4 vCPUs (AMD EPYC)."]}